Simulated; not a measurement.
{"formula": "Na2ZnP2O7", "space_group": "P4_2/mnm", "property": "electric field gradients and quadrupole couplings", "method": {"name": "r²SCAN", "program": "dft", "known_error": "In our tests on 74 crystals, 83 quadrupole couplings of various elements lay typically 10% from the measured ones, and within 25% four times in five, though small ones can be far off."}, "notes": ["The gradients are for atoms at rest. Vzz is the tensor's principal value of largest size. A coupling is the size of eQVzz/h, for the isotope's tabulated quadrupole moment Q (Stone, IAEA, INDC(NDS)-0833, 2021). A site's number counts its element's sites in the structure's order.", "The remaining notes are on the crystal's structure and ground state.", "A real form can lie above another if it is made at high pressure or temperature. DFT can also misrank two forms, as r²SCAN puts rutile above anatase, and hcp Co above bcc.", "The gap in r²SCAN is typically 20 to 30% too narrow, by our tests."], "caution": "The crystal's structure or ground state is in some doubt; see the notes after the results.", "values": {"sites": {"Na1": {"Vzz_1e21_V_per_m2": -0.163, "asymmetry": 0.38, "Vzz_axis": "at right angles to c", "isotope": "23Na", "quadrupole_coupling_size_MHz": 0.41, "highest_NQR_line_MHz": 0.21}, "Na2": {"Vzz_1e21_V_per_m2": 0.7, "asymmetry": 0.68, "Vzz_axis": "at right angles to c", "isotope": "23Na", "quadrupole_coupling_size_MHz": 1.76, "highest_NQR_line_MHz": 0.943}, "Zn": {"Vzz_1e21_V_per_m2": 3.15, "asymmetry": 0.0, "isotope": "67Zn", "quadrupole_coupling_size_MHz": 9.3, "highest_NQR_line_MHz": 2.79}, "P": {"Vzz_1e21_V_per_m2": 6.35, "asymmetry": 0.32}, "O1": {"Vzz_1e21_V_per_m2": 12.9, "asymmetry": 0.36, "isotope": "17O", "quadrupole_coupling_size_MHz": 7.96, "highest_NQR_line_MHz": 2.33}, "O2": {"Vzz_1e21_V_per_m2": 7.77, "asymmetry": 0.12, "isotope": "17O", "quadrupole_coupling_size_MHz": 4.81, "highest_NQR_line_MHz": 1.44}, "O3": {"Vzz_1e21_V_per_m2": 8.73, "asymmetry": 0.3, "isotope": "17O", "quadrupole_coupling_size_MHz": 5.4, "highest_NQR_line_MHz": 1.59}}}, "structure": {"cell": {"a": 7.717, "c": 10.242}, "sites": [["Na", "4f", 0.1442, 0.1442, 0], ["Na", "4g", 0.3066, 0.6934, 0], ["Zn", "4d", 0, 0.5, 0.25], ["P", "8j", 0.3612, 0.3612, 0.2096], ["O", "4e", 0, 0, 0.3476], ["O", "8j", 0.3633, 0.3633, 0.3561], ["O", "16k", 0.0808, 0.692, 0.3547]], "relaxed_in": "r²SCAN", "starting_structure": "a calculated one from the Materials Project"}, "ground_state": {"method": "r²SCAN", "program": "dft", "energy_above_hull_meV_per_atom": 9, "magnetic_order": "none"}, "notes_on_the_results": {"notes": ["The remaining notes are on the crystal's structure and ground state.", "The crystal lies 9 meV per atom above another structure of this formula, one from the Materials Project in space group P2_1/c."]}, "run_times": {"this_property": ["r²SCAN single point with electric field gradients (48 atoms, 64 k-points): 15 s on 16 vCPUs (AMD EPYC)."]}}